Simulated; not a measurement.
{"formula": "Pb2Hg4O(NO3)6", "space_group": "Fd-3m", "property": "phonon spectrum", "method": {"name": "harmonic phonons by finite displacements in r²SCAN", "program": "The DFT code for the forces and phonopy 4.13 for the interpolation, with our own scripts for the force constants and sums", "known_error": "In our tests of r²SCAN on insulators without moments, the highest optical frequency at Γ, without any longitudinal shift, was typically 1.3% from the measured one (91 crystals) and the entropy at 298 K 1.2% (62), with nine in ten within about 6 and 4%, but one soft polar mode was 30% too low."}, "notes": ["The force constants are from frozen waves at 2 distinct wavevectors, on a superlattice that is at least 15 Å across.", "The LO–TO splitting is from Born charges and ε∞ found by perturbation theory with r²SCAN.", "The sums over the modes are given whether or not the crystal survives to each temperature, and leave out anharmonicity and thermal expansion.", "An instability between the calculated wavevectors could be missed, as could a weak one to a uniform strain.", "The Debye temperature is that of a Debye spectrum with the same mean frequency, and can lie far from the usual one, which rests on the sound waves.", "The dispersion's lines are in the reciprocal axes of the conventional cell, and run from Γ up to the wave that doubles the primitive cell. A point with * is interpolated, which is least sure for the lowest branches, and can make a real mode imaginary. At ζ = 0 the longitudinal modes have their shift for that direction. Only the lowest and the highest modes are listed, and … stands for the rest.", "The vibrations are calculated without spin–orbit coupling, which can shift them with such heavy atoms.", "The remaining notes are on the crystal's structure and ground state.", "The gap in r²SCAN is typically 20 to 30% too narrow, by our tests."], "values": {"has_imaginary_modes": false, "highest_frequency_cm-1": 1421, "optical_frequencies_at_gamma_cm-1": [21, 21, 21, 30, 30, 30, 32, 32, 32, 37, 37, 39, 39, 39, 56, 56, 56, 58, 58, 58, 63, 64, 64, 64, 65, 65, 65, 67, 67, 67, 68, 68, 68, 68, 71, 71, 71, 77, 77, 77, 82, 82, 86, 86, 86, 89, 89, 89, 89, 89, 89, 89, 90, 90, 91, 111, 111, 111, 119, 119, 119, 123, 123, 123, 127, 127, 127, 134, 134, 134, 137, 137, 137, 141, 142, 142, 142, 144, 149, 149, 149, 151, 151, 156, 156, 156, 162, 162, 162, 183, 183, 183, 196, 196, 196, 198, 198, 198, 200, 200, 200, 208, 208, 228, 247, 462, 462, 462, 513, 513, 513, 724, 724, 724, 724, 724, 724, 725, 725, 725, 725, 725, 726, 726, 726, 727, 727, 727, 730, 730, 730, 730, 733, 733, 733, 810, 810, 810, 811, 811, 811, 811, 811, 811, 811, 811, 811, 1068, 1068, 1068, 1068, 1068, 1068, 1068, 1068, 1068, 1068, 1068, 1069, 1343, 1343, 1354, 1354, 1354, 1359, 1359, 1359, 1362, 1362, 1369, 1369, 1369, 1373, 1373, 1373, 1390, 1390, 1390, 1390, 1402, 1421, 1421, 1421], "frequencies_at_zone_boundary_cm-1": {"X": [16, 16, 26, 26, 27, 27, 30, 30, 30, 30, 42, 42, 44, 44, 46, 46, 47, 47, 51, 51, 55, 55, 60, 60, 63, 63, 66, 66, 69, 69, 71, 71, 73, 73, 75, 75, 75, 75, 77, 77, 81, 81, 83, 83, 85, 85, 87, 87, 88, 88, 89, 89, 92, 92, 98, 98, 105, 105, 110, 110, 116, 116, 121, 121, 123, 123, 127, 127, 127, 127, 131, 131, 134, 134, 134, 134, 136, 136, 136, 136, 147, 147, 149, 149, 152, 152, 155, 155, 155, 155, 164, 164, 174, 174, 186, 186, 193, 193, 195, 195, 199, 199, 214, 214, 220, 220, 229, 229, 467, 467, 498, 498, 510, 510, 724, 724, 724, 724, 725, 725, 725, 725, 725, 725, 726, 726, 726, 726, 727, 727, 728, 728, 728, 728, 731, 731, 733, 733, 811, 811, 811, 811, 811, 811, 811, 811, 811, 811, 812, 812, 1068, 1068, 1068, 1068, 1068, 1068, 1068, 1068, 1068, 1068, 1069, 1069, 1347, 1347, 1352, 1352, 1361, 1361, 1362, 1362, 1367, 1367, 1371, 1371, 1376, 1376, 1376, 1376, 1381, 1381, 1394, 1394, 1414, 1414, 1416, 1416]}, "dispersion_cm-1": {"(ζ, 0, 0)": {"ζ = 0": [0, 0, 0, 21, 21, 21, 30, 30, 30, 32, 32, 32, 37, 37, 39, 39, 39, 55, 55, 56, 58, 58, 58, 63, 64, 64, 64, 65, 65, 67, 67, 67, 68, 68, "…", 1390, 1390, 1390, 1390, 1396, 1402, 1421, 1421, 1421], "ζ = 1/2*": [13, 13, 23, 24, 24, 30, 30, 30, 32, 32, 33, 37, 39, 39, 40, 40, 43, 50, 50, 56, 57, 62, 62, "…", 1388, 1392, 1392, 1407, 1419, 1419, 1419], "ζ = 1": [16, 16, 26, 26, 27, 27, 30, 30, 30, 30, 42, 42, 44, 44, 46, 46, 47, 47, 51, 51, 55, 55, 60, 60, 63, 63, 66, 66, 69, 69, "…", 1376, 1376, 1381, 1381, 1394, 1394, 1414, 1414, 1416, 1416]}, "(ζ, ζ, 0)": {"ζ = 0": [0, 0, 0, 21, 21, 21, 30, 30, 30, 32, 32, 32, 37, 37, 39, 39, 39, 55, 55, 56, 58, 58, 58, 63, 64, 64, 64, 65, 65, 67, 67, 67, 68, 68, "…", 1390, 1390, 1390, 1390, 1396, 1402, 1421, 1421, 1421], "ζ = 1/2*": [13, 14, 24, 25, 25, 29, 29, 32, 35, 35, 36, 38, 39, 42, 42, 43, "…", 1391, 1407, 1416, 1418, 1418], "ζ = 1": [16, 16, 26, 26, 27, 27, 30, 30, 30, 30, 42, 42, 44, 44, 46, 46, 47, 47, 51, 51, 55, 55, 60, 60, 63, 63, 66, 66, 69, 69, "…", 1376, 1376, 1381, 1381, 1394, 1394, 1414, 1414, 1416, 1416]}, "(ζ, ζ, ζ)": {"ζ = 0": [0, 0, 0, 21, 21, 21, 30, 30, 30, 32, 32, 32, 37, 37, 39, 39, 39, 55, 55, 56, 58, 58, 58, 63, 64, 64, 64, 65, 65, 67, 67, 67, 68, 68, "…", 1390, 1390, 1390, 1390, 1396, 1402, 1421, 1421, 1421], "ζ = 1/4*": [10, 10, 22, 23, 23, 28, 30, 30, 30, 35, 35, 36, 36, 36, 40, 41, 41, 50, 51, 51, 60, 60, 61, "…", 1390, 1390, 1390, 1404, 1419, 1419, 1421], "ζ = 1/2*": [15, 15, 23, 24, 24, 28, 28, 29, 34, 34, 40, 40, 42, 42, 43, 43, 47, 47, 48, 48, 51, 61, 61, "…", 1390, 1390, 1390, 1405, 1416, 1416, 1420]}}, "density_of_states": {"bin_width_cm-1": 100, "percent_of_modes": [30, 24, 4, 0, 2, 1, 0, 13, 6, 0, 6, 0, 0, 11, 2]}, "mean_frequency_cm-1": 470, "mean_frequency_by_element_cm-1": {"Pb": 56, "Hg": 84, "N": 916, "O": 455}, "debye_temperature_of_the_mean_frequency_K": 903, "widest_gap_cm-1": 274, "branch_groups": [{"branches": 92, "range_cm-1": [0, 167], "kinetic_energy_percent": {"O": 57, "Hg": 22, "Pb": 13}}, {"branches": 16, "range_cm-1": [174, 247], "kinetic_energy_percent": {"O": 73, "Hg": 24}}, {"branches": 2, "range_cm-1": [462, 470], "kinetic_energy_percent": {"O": 96}}, {"branches": 4, "range_cm-1": [480, 515], "kinetic_energy_percent": {"O": 93}}, {"branches": 24, "range_cm-1": [723, 733], "kinetic_energy_percent": {"O": 94}}, {"branches": 12, "range_cm-1": [810, 812], "kinetic_energy_percent": {"N": 77, "O": 23}}, {"branches": 12, "range_cm-1": [1068, 1069], "kinetic_energy_percent": {"O": 100}}, {"branches": 24, "range_cm-1": [1343, 1421], "kinetic_energy_percent": {"N": 71, "O": 29}}], "zero_point_energy_meV_per_atom": 87.5, "vibrational_free_energy_meV_per_atom": {"50 K": 86, "100 K": 82, "200 K": 64, "298 K": 39, "600 K": -70, "1000 K": -265}, "vibrational_entropy_J_per_K_mol_atoms": {"50 K": 5.5, "100 K": 12.3, "200 K": 21.4, "298 K": 27.7, "600 K": 41.0, "1000 K": 52.4}, "isochoric_heat_capacity_J_per_K_mol_atoms": {"50 K": 7.5, "100 K": 11.7, "200 K": 14.6, "298 K": 16.8, "600 K": 21.2, "1000 K": 23.3}, "isochoric_specific_heat_at_298_K_J_per_g_K": 0.325, "mean_on_site_force_constant_N_per_m": {"Pb": 54, "Hg": 163, "N": 902, "O": 356}, "rms_displacement_along_one_axis_at_298_K_Å": {"Pb": 0.151, "Hg": 0.172, "N": 0.151, "O": 0.178}, "rms_displacement_along_one_axis_at_0_K_Å": {"Pb": 0.043, "Hg": 0.044, "N": 0.063, "O": 0.078}}, "structure": {"origin_choice": 2, "cell": {"a": 15.53}, "sites": [["Pb", "16c", 0, 0, 0], ["Hg", "32e", 0.4539, 0.4539, 0.4539], ["N", "48f", 0.3622, 0.125, 0.125], ["O", "8b", 0.375, 0.375, 0.375], ["O", "48f", 0.2811, 0.125, 0.125], ["O", "96g", 0.0755, 0.0755, 0.8477]], "relaxed_in": "r²SCAN", "starting_structure": "a calculated one from the Materials Project"}, "ground_state": {"method": "r²SCAN", "program": "dft", "energy_above_hull_meV_per_atom": 0, "magnetic_order": "none"}, "notes_on_the_results": {"notes": ["The optical frequencies at Γ are without the shift of the longitudinal modes, which takes none above the highest.", "The zone's boundary is listed only where a wave doubles the cell. The softest mode there has 86% of its kinetic energy on Hg, and moves the atoms mostly across the wavevector. O moves furthest."]}, "run_times": {"this_property": ["r²SCAN single point (62 atoms, 16 k-points): 16 s on 4 vCPUs (AMD EPYC).", "r²SCAN single point, 26 runs: from 16 s (62 atoms, 16 k-points) to 75 s (124 atoms, 8 k-points) on 16 vCPUs, summing to 18 min.", "r²SCAN DFPT permittivity and Born charges with their ground state (62 atoms, 16 k-points, further k-points of its own for the field's response): 35 s on 16 vCPUs (AMD EPYC).", "phonopy, phonon spectrum and thermal properties from given force constants (62 atoms): 11 s on 4 vCPUs (AMD EPYC).", "phonopy, phonon density of states from given force constants (62 atoms): 5 s on 4 vCPUs (AMD EPYC).", "phonopy, phonon dispersion from given force constants (62 atoms): 3 s on 4 vCPUs (AMD EPYC).", "Together these used 5.0 vCPU-hours."]}}